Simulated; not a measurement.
{"formula": "GdPt2", "space_group": "Fd-3m", "property": "relaxed structure and ground state", "method": {"name": "rVV10", "program": "VASP 6.6.1", "in_general": "The crystal is relaxed with density functional theory in VASP, a plane-wave PAW code, using rVV10, a nonlocal van der Waals functional, with spin. DFT starts from a learned potential's guess (PET-MAD or PET-OMat) where that lies near the starting structure, and from the starting structure too where the guess goes far. A few collinear magnetic orders are tried wherever a moment survives, and the relaxation keeps the starting symmetry unless such an order lowers it. All this is at 0 K, for perfectly ordered crystals, without zero-point energy, spin–orbit coupling or a Hubbard U. VASP gives the energies, forces and stresses, and our own optimiser moves the atoms and the cell, with the stress corrected for the finite cutoff."}, "values": {"volume_Å3_per_atom": 19.75, "density_g_per_cm3": 15.34, "formation_energy_eV_per_atom": -1.083, "band_gap_eV": 0.0, "magnetic_order": "antiferromagnetic", "net_spin_moment_μB_per_formula_unit": 0.0, "largest_atomic_spin_moment_μB": 6.94}, "structure": {"origin_choice": 2, "cell": {"a": 7.797}, "sites": [["Gd", "8a", 0.125, 0.125, 0.125], ["Pt", "16d", 0.5, 0.5, 0.5]], "relaxed_in": "rVV10", "starting_structure": "a measured one from the Crystallography Open Database", "before_relaxation": {"space_group": "Fd-3m", "origin_choice": 2, "cell": {"a": 7.634}, "sites": [["Gd", "8a", 0.125, 0.125, 0.125], ["Pt", "16d", 0.5, 0.5, 0.5]]}}, "measured": ["Measured at an unlisted temperature: a = 7.634 Å (Journal of Physics F 6, 1125, 1976; COD 1522996). The relaxed volume is 6.5% larger."], "notes_on_the_results": {"notes": ["Relaxed GdPt₂: space group Fd-3m, 6 atoms in the primitive cell, 19.75 Å³ per atom, 15.34 g/cm³", "Neighbours: Gd has 12 Pt at 3.23 Å and 4 Gd at 3.38 Å. Pt has 6 Pt at 2.76 Å and 6 Gd at 3.23 Å [icosahedron].", "Formation energy: −1.083 eV per atom, from hcp Gd (space group P6_3/mmc, antiferromagnetic in rVV10, unlike the real metal) and fcc Pt (space group Fm-3m).", "Magnetism: undecided, since the lowest states are too close to rank with confidence. One has a net moment of 7.0 μB per formula unit, and the results here are for another, which is antiferromagnetic, with no net moment. Spins are opposed in 3/4 of the Gd–Gd pairs at 3.38 Å. The spins form (111) layers 1.1 to 3.4 Å apart, two up and two down. The moments within atomic spheres, whose radii are about 0.4 of each atom's shortest bond and so grow with it, are Gd ±6.94 μB.", "This is the lowest state found from five collinear starts. On the structure relaxed from parallel spins, rougher runs with fewer k-points give the states these energies in meV per Gd, by the share of Gd–Gd pairs that are opposed: this order (3/4 at 3.38 Å), −4.5; half at 3.38 Å, −2.0; 1/4 at 3.38 Å, −1.4; all at 3.38 Å, −0.3; parallel, 0. With the full k-points, and relaxed only where that promised a gain, this state lies 1.9 meV per Gd below parallel spins. This order promised next to none, so its structure is the one to which the parallel start relaxed.", "Band gap (rVV10): none, so it is a metal. The density of states at the Fermi level, averaged over about 0.1 eV, is 0.56 per eV per atom."]}, "run_times": {"this_calculation": ["VASP, rVV10 single point, 9 runs (spin-polarised): from 34 s (6 atoms, 4×4×4 k-mesh, light settings) to 15 min (12 atoms, 256 k-points) on 16 vCPUs, summing to 34 min.", "The learned potential PET-OMat, finite-difference Hessian to precondition DFT's relaxation (6 atoms): 8 s on 4 vCPUs (AMD EPYC).", "VASP, rVV10 relaxation (6 atoms, 6×6×6 k-mesh, spin-polarised, 5 steps): 6.6 min on 16 vCPUs (AMD EPYC).", "VASP, rVV10 single point with band energies (12 atoms, 256 k-points, bands at 68 k-points, spin-polarised): 14 min on 16 vCPUs (Intel Xeon).", "Together these used 15 vCPU-hours."]}}